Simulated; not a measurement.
{"formula": "V3Fe", "space_group": "P4/mmm", "property": "electric field gradients and quadrupole couplings", "method": {"name": "r²SCAN", "program": "dft", "known_error": "In our tests on 74 crystals, none a known magnet or with a U, 83 quadrupole couplings lay typically 10% from the measured ones, but small ones can be far off, and in four salts with nearly degenerate d orbitals Fe's Mössbauer splittings were mostly 1.6 to 3 times too large."}, "notes": ["The gradients are for atoms at rest. Vzz is the tensor's principal value of largest size. A coupling is the size of eQVzz/h, for the isotope's tabulated quadrupole moment Q (Stone, IAEA, INDC(NDS)-0833, 2021). A site's number counts its element's sites in the structure's order.", "The gradients are those of the magnetic state, whose order, uneven filling of the orbitals or slight distortion can give a site a gradient or an asymmetry that the structure's symmetry forbids. Where it makes a site's atoms differ, the largest is given. An NQR line leaves out the hyperfine field of that order, which would split it.", "The remaining notes are on the crystal's structure and ground state.", "r²SCAN can give a metal moments that are too large, or that the real one lacks, and can choose the wrong order."], "caution": "Some of these results are doubtful; see the notes after them.", "structure": {"cell": {"a": 2.941, "c": 5.892}, "sites": [["V", "1a", 0, 0, 0], ["V", "2h", 0.5, 0.5, 0.2543], ["Fe", "1b", 0, 0, 0.5]], "relaxed_in": "r²SCAN", "starting_structure": "a guess, made by putting other elements into another crystal's structure, and relaxing or resizing it with learned potentials"}, "values": {"sites": {"V1": {"Vzz_1e21_V_per_m2": 2.7, "asymmetry": 0.0, "Vzz_axis": "along c", "isotope": "51V", "quadrupole_coupling_size_MHz": 3.4, "highest_NQR_line_MHz": 0.728}, "V2": {"Vzz_1e21_V_per_m2": 0.85, "asymmetry": 0.0, "Vzz_axis": "along c", "isotope": "51V", "quadrupole_coupling_size_MHz": 1.07, "highest_NQR_line_MHz": 0.23}, "Fe": {"Vzz_1e21_V_per_m2": -3.19, "asymmetry": 0.0}}}, "ground_state": {"method": "r²SCAN", "program": "dft", "energy_above_hull_meV_per_atom": 0, "magnetic_order": "ferrimagnetic"}, "notes_on_the_results": {"notes": ["By Löwdin's projections, V1's d orbitals hold 4.05 electrons, and dxy + dx²−y² − (dxz + dyz)/2 − dz² is +0.01, with z along the axis of Vzz; V2's d orbitals hold 3.99 electrons, and dxy + dx²−y² − (dxz + dyz)/2 − dz² is +0.02, with z along the axis of Vzz. These counts move charge from anions to cations, so they compare only between sites with like neighbours, and to about 0.03 electron. A positive imbalance makes Vzz more positive, but uneven p orbitals, which aren't counted, often outweigh it.", "At Fe, a coarser mesh of k-points may change the gradient by up to a quarter, or by 0.04 × 10²¹ V/m² where it is small."]}, "run_times": {"this_property": ["r²SCAN single point with electric field gradients, 2 runs (4 atoms, spin-polarised): 43 s (7,744 k-points) and 86 s (18,772 k-points) on 16 vCPUs (Intel Xeon).", "r²SCAN single point (4 atoms, 4,046 k-points, spin-polarised): 2.6 min on 4 vCPUs (Intel Xeon).", "Together these used 45 vCPU-minutes."]}}